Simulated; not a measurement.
{"formula": "Ti6CoTe2", "space_group": "P-62m", "property": "orbital make-up of the electronic states", "method": {"name": "r²SCAN, with Löwdin's projections of the states", "program": "our DFT code", "known_error": "In our tests on 61 crystals, our DFT code and VASP agreed within 0.05 eV on a centre and 1 point on a share nine times in ten, but another choice of orbitals often changes a share by 10 to 60% of itself, and typically moves a centre by 0.1 eV, or by 0.3 for an early metal's d and 0.7 for a metal's p."}, "notes": ["Our DFT code projects the states on free atoms' orbitals, made orthogonal by Löwdin's method, and our own script averages over energy, so counts and shares are approximate.", "A shell's centre is the mean energy of the middle 80% of its filled states, over all its element's atoms, and its marks are the means around their 10% and 90% points. Its count includes its share of the bonds, so a formally empty shell has one too.", "Energies are from the Fermi level, and states are counted down to −12 eV, or −17 for Ti 3d, Te 5s and Te 5p. A shell may have gaps between its marks, so its centre is a mean and needn't be a level. Weight in a distant band can pull a mark far out, and the centre too.", "Densities of states are of both spins, and are converged to about 5%, except beside narrow peaks and in dips. Those at the Fermi level are averaged over about 0.1 eV, so beside a steep edge they take in its tail.", "The rest of the states lies in shells that aren't named, such as most elements' outer s, or in no orbital, as between the atoms. Most metals' empty p shells aren't projected on, so their neighbours' counts and shares take in part of that weight.", "These states are calculated without spin–orbit coupling, which would split Te 5p."], "values": {"filled_shells": {"Ti 3d": {"electrons_per_atom": 3.1, "centre_eV": -1.58, "lower_mark_eV": -4.5, "upper_mark_eV": -0.3}, "Co 3d": {"electrons_per_atom": 7.8, "centre_eV": -2.18, "lower_mark_eV": -2.7, "upper_mark_eV": -0.7}, "Te 5s": {"electrons_per_atom": 1.6, "centre_eV": -13.37, "lower_mark_eV": -14.1, "upper_mark_eV": -10.8}, "Te 5p": {"electrons_per_atom": 4.3, "centre_eV": -5.3, "lower_mark_eV": -6.8, "upper_mark_eV": -2.9}}, "states_at_the_fermi_level_per_eV_per_atom": 0.77, "mean_states_per_eV_per_atom_in_ranges_from_the_fermi_level": {"−1.5 to 0 eV": 1.01, "−0.3 to 0 eV": 0.85, "0 to 0.3 eV": 0.73, "0 to 1.5 eV": 1.1}, "shares_at_the_fermi_level_percent": {"Ti 3d": 85, "Co 3d": 8, "Te 5p": 1, "the rest": 6}, "states_at_the_fermi_level_per_eV_per_atom_of_its_element": {"Ti 3d": 0.97, "Co 3d": 0.55, "Te 5s": 0.006, "Te 5p": 0.028}}, "structure": {"cell": {"a": 7.209, "c": 3.447}, "sites": [["Ti", "3f", 0.3972, 0, 0], ["Ti", "3g", 0.7646, 0, 0.5], ["Co", "1a", 0, 0, 0], ["Te", "2d", "1/3", "2/3", 0.5]], "relaxed_in": "r²SCAN", "starting_structure": "a calculated one from the Open Quantum Materials Database"}, "ground_state": {"method": "r²SCAN", "program": "our DFT code", "energy_above_hull_meV_per_atom": 26, "magnetic_order": "none"}, "notes_on_the_results": {"notes": ["Within 1.5 eV of the Fermi level the density of states, per eV and atom and averaged over about 0.1 eV, is highest (1.70) at +1.10 eV. Within 1.5 eV of the Fermi level it is lowest (0.66) at +0.35 eV."]}, "run_times": {"this_property": ["Our DFT code, r²SCAN single point with density of states (9 atoms, 360 k-points, 2,299-point k-mesh for the density of states): 23 s on 16 vCPUs (AMD EPYC)."]}}